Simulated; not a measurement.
{"formula": "Ca2ScO3", "space_group": "Immm", "property": "orbital make-up of the electronic states", "method": {"name": "r²SCAN, with Löwdin's projections of the states", "program": "our DFT code", "known_error": "In our tests on 61 crystals, our DFT code and VASP agreed within 0.05 eV on a centre and 1 point on a share nine times in ten, but another choice of orbitals often changes a share by 10 to 60% of itself, and typically moves a centre by 0.1 eV, or by 0.3 for an early metal's d and 0.7 for a metal's p."}, "notes": ["Our DFT code projects the states on free atoms' orbitals, made orthogonal by Löwdin's method, and our own script averages over energy, so counts and shares are approximate.", "A shell's centre is the mean energy of the middle 80% of its filled states, over all its element's atoms, and its marks are the means around their 10% and 90% points. Its count includes its share of the bonds, so a formally empty shell has one too.", "What a shell has below the lowest energy that is counted, as in the 2s bands of N, O and F, is left out, so its count can be short.", "Energies are from the Fermi level, and states are counted down to −12 eV. A shell may have gaps between its marks, so its centre is a mean and needn't be a level. Weight in a distant band can pull a mark far out, and the centre too.", "Densities of states are of both spins, and are converged to about 5%, except beside narrow peaks and in dips. Those at the Fermi level are averaged over about 0.1 eV, so beside a steep edge they take in its tail.", "The rest of the states lies in shells that aren't named, such as most elements' outer s, or in no orbital, as between the atoms. Most metals' empty p shells aren't projected on, so their neighbours' counts and shares take in part of that weight.", "The empty d shell of Ca is projected on for the shares, and not for the counts.", "The d shells of Ca and Sc are wide enough to take in part of the neighbours' states, so their weight in the filled states and at the Fermi level can be too high."], "structure": {"cell": {"a": 3.271, "b": 4.665, "c": 9.931}, "sites": [["Ca", "4i", 0, 0, 0.3322], ["Sc", "2a", 0, 0, 0], ["O", "2d", 0.5, 0, 0.5], ["O", "4j", 0.5, 0, 0.1519]], "relaxed_in": "r²SCAN", "starting_structure": "a calculated one from the Alexandria database"}, "values": {"filled_shells": {"Sc 3d": {"electrons_per_atom": 1.6, "centre_eV": -4.24, "lower_mark_eV": -7.2, "upper_mark_eV": -0.2}, "O 2p": {"electrons_per_atom": 5.2, "centre_eV": -6.26, "lower_mark_eV": -7.2, "upper_mark_eV": -5.5}}, "states_at_the_fermi_level_per_eV_per_atom": 0.28, "mean_states_per_eV_per_atom_in_ranges_from_the_fermi_level": {"−1.5 to 0 eV": 0.11, "−0.3 to 0 eV": 0.23, "0 to 0.3 eV": 0.33, "0 to 1.5 eV": 0.48}, "shares_at_the_fermi_level_percent": {"Sc 3d": 59, "Ca 3d": 32, "O 2p": 7, "the rest": 2}, "states_at_the_fermi_level_per_eV_per_atom_of_its_element": {"Ca 3d": 0.27, "Sc 3d": 0.98, "O 2p": 0.038}}, "ground_state": {"method": "r²SCAN", "program": "our DFT code", "energy_above_hull_meV_per_atom": 92, "magnetic_order": "none"}, "notes_on_the_results": {"notes": ["Within 1.5 eV of the Fermi level the density of states, per eV and atom and averaged over about 0.1 eV, is highest (0.60) at +1.15 eV. Unaveraged, it is under 0.002, as in a gap or a very light band, from about −4.98 to −1.18 eV."]}, "run_times": {"this_property": ["Our DFT code, r²SCAN single point with density of states, 2 runs (6 atoms, 11×11×11 k-mesh, 21×21×21 k-mesh for the density of states): 19 to 23 s each on 16 vCPUs (AMD EPYC).", "Of these, the runs added for the analysis of the shells (methods run: r²SCAN) used 5.1 vCPU-minutes.", "Of these, the runs added for the analysis of the Fermi level (methods run: r²SCAN) used 6.1 vCPU-minutes.", "A calculation may also rest on runs that weren't added for it."]}}